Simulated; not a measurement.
{"formula": "Tl4Ta2S11", "space_group": "P-1", "property": "an insulator's quasiparticle gap, as photoemission measures it", "method": {"name": "a repeat of G₀W₀, starting from the crystal as relaxed in r²SCAN+rVV10", "program": "VASP 6.6.1", "settings": {"start": "r²SCAN"}, "as_run": ["VASP couldn't repeat G₀W₀ from r²SCAN. Its runs for the basis gave no result. GW on this cell needed more memory than we give it."], "the_first_calculation_in_general": "One step of many-body perturbation theory corrects a starting functional's band edges for screened exchange and correlation. Excitons, phonons and spin–orbit coupling, which usually lower absorption edges, are left out. Started from r²SCAN it averaged 0.1 eV above 24 simple solids' measured gaps, and started from HSE06 0.3, scattering by 0.2. From r²SCAN, shallow filled d levels left gaps too narrow, by 1.4 eV in CuCl and 0.5 in ZnO, probably partly because our basis is incomplete. Our DFT code calculates the quasiparticle levels. Our own scripts extrapolate them in plane waves and k-points, interpolate the corrections onto the crystal's denser bands, and for heavy atoms may estimate spin–orbit coupling from its effect in r²SCAN."}, "values": {}, "structure": {"cell": {"a": 7.716, "b": 8.872, "c": 13.251, "alpha": 73.02, "beta": 88.76, "gamma": 85.9}, "sites": [["Tl", "2i", 0.0035, 0.278, 0.3834], ["Tl", "2i", 0.2494, 0.5902, 0.9169], ["Tl", "2i", 0.2819, 0.0278, 0.9316], ["Tl", "2i", 0.4347, 0.2391, 0.522], ["Ta", "2i", 0.1644, 0.8887, 0.3105], ["Ta", "2i", 0.3824, 0.631, 0.198], ["S", "2i", 0.0295, 0.3208, 0.616], ["S", "2i", 0.0966, 0.9337, 0.7484], ["S", "2i", 0.1028, 0.5589, 0.1532], ["S", "2i", 0.1081, 0.8003, 0.1318], ["S", "2i", 0.1322, 0.1381, 0.1693], ["S", "2i", 0.2296, 0.9593, 0.4571], ["S", "2i", 0.2307, 0.5989, 0.3903], ["S", "2i", 0.3826, 0.5156, 0.685], ["S", "2i", 0.4583, 0.3467, 0.257], ["S", "2i", 0.4666, 0.8675, 0.2465], ["S", "2i", 0.4813, 0.2994, 0.9636]], "relaxed_in": "r²SCAN+rVV10", "starting_structure": "a measured one from the Crystallography Open Database"}, "notes_on_the_results": {"notes": ["VASP couldn't repeat G₀W₀ from r²SCAN. Its runs for the basis gave no result. GW on this cell needed more memory than we give it.", "On its main run's k-points VASP gives 2.54 eV and our DFT code 2.53. VASP's figure is set aside, since the two codes' PAW files differ in so small a basis."]}, "run_times": {"this_calculation": ["VASP, G₀W₀@r²SCAN quasiparticle energies with their ground state, 2 runs (34 atoms, 1 k-point): 35 min (2,280 bands, 105 eV screening cutoff) and 53 min (2,160 bands, 100 eV screening cutoff) on 60 vCPUs (Intel Xeon).", "VASP, G₀W₀@r²SCAN quasiparticle energies with their ground state, out of memory (34 atoms, 1 k-point, 165 eV screening cutoff): 10 min on 60 vCPUs (AMD EPYC).", "Together these used 99 vCPU-hours."]}}